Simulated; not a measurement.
{"material": "amorphous SiO₂/largely crystalline HfO₂ with an oxide layer of 50% Dy and 50% Ra", "family": "dipole layers between amorphous silica and largely crystalline hafnia", "design": {"dopant": "Dy", "codopant": "Ra", "share": 50}, "added_cations_1e14_per_cm2": {"Dy": 3.63, "Ra": 3.63}, "method": "Learned potentials made this structure. NEP89 quenched the two films, and PET-MAD relaxed them, and then, with every mass set to 25 u, melted the middle of the stack at 5000 K, held it at 3200 K for 4.5 ps, cooled it to 1400 K in 9 ps and then to 100 K, and relaxed it. r²SCAN in our DFT code at 500 eV (PAW, Γ point, dipole correction) then relaxed it for up to 12 steps, towards 0.12 eV/Å. Atoms tagged 0 stayed where the potentials put them, and those tagged 2 moved as one body. The undoped stacks' and crystalline oxides' values were calculated beforehand in our DFT code, with the same PAW files. A threshold shift is the vacuum step of a blank, which is the same stack with a layer of HfO₂, less this stack's. The learned potential is poor for open 4f shells, so it melted Y in place of Dy, and only the DFT relaxation tells the two apart. There Dy is trivalent, with its 4f electrons held in the core, so their levels are left out of the gap.", "check_against_measurements": "This method missed its check: for six elements, differences between mean shifts were 0.32 V off, where 0.25 was allowed and predicting no change gives 0.44. That supports a large change's direction, and not its size. The other quantities are unchecked. Measured with Dy alone, in other stacks: about −0.25 V from a 1 nm cap, of which an unknown share reached the interface (Van Elshocht et al., Journal of Vacuum Science and Technology B 27, 209, 2009). No measured shift was compared for Ra.", "limits": "There is no silicon channel, gate metal or fixed charge, and the layer was put at the interface by hand. The potentials have no explicit long-range electrostatics. PET-MAD's energies favour large dipoles more than r²SCAN's do, so it probably exaggerates differences between layers. The slab's free faces can set its gap. The melt's height is fixed by an assumed volume for each oxide, which the added thickness mostly repeats.", "note": "This is one small glass. Its step scatters from glass to glass by 0.6 to 1.2 V, depending on the layer, so only the mean of many is a prediction. A state's shares are as our DFT code divides it among the atoms, and another division would give other shares.", "caution": "Some of these results are doubtful; see the notes after them.", "zero_of_the_shifts": "The blank only adds HfO₂ to HfO₂, which should shift nothing, yet its vacuum step lies 0.26 ± 0.05 V from that of the stack with no layer, for an unknown cause. So the zero of these shifts is unsure by about that much, and those from the blank were mostly more negative than the measured ones.", "threshold_shift_of_all_cells_V": {"mean": -0.805, "standard_error": 0.084, "cells": 126, "mean_from_the_stack_with_no_layer": -0.534}, "r2SCAN": {"vacuum_step_hafnia_less_silica_eV": -0.562, "slab_gap_eV": 4.006, "highest_filled_state_shares": {"Si": 0.0, "O": 0.95, "Hf": 0.05, "Dy": 0.0, "Ra": 0.0}, "lowest_empty_state_shares": {"Si": 0.0, "O": 0.49, "Hf": 0.48, "Dy": 0.0, "Ra": 0.02}, "threshold_shift_V": -1.355, "largest_force_left_eV_per_angstrom": 0.804, "dopants": {"Dy": {"effective_coordination_number": 5.23, "oxygen_bond_angstrom": 2.246, "share_of_its_oxygens_on_Si": 0.5, "share_of_its_oxygens_on_Hf": 0.75}, "Ra": {"effective_coordination_number": 6.22, "oxygen_bond_angstrom": 2.854, "share_of_its_oxygens_on_Si": 0.17, "share_of_its_oxygens_on_Hf": 1.0}}, "Si_O_Si_bridges": 41, "oxygens_on_one_Si": 14, "O_O_bonds": 0}, "structure_from_the_learned_potentials": {"cell_angstrom": [10.5, 10.5, 30.0], "elements": "Si Si O O Si O Si O O O O O Si O O O Si O O O O Si O O Si O O O O O Si O O O O O O Si O O Si O O O Si O O O O O O Si O Si O O O Si O Si Si O Si Si Si Si Si O Si O Si O O O O Hf O Hf O O Hf O O Hf Hf Hf O Hf Hf O Hf O O O O O O O O Hf Hf O O O Hf Hf O Hf O O O O O Hf O O Hf Hf O O O Hf O O O O O Hf O O O Hf Hf O O O O Hf Hf Hf O O O O O O Dy O O O Dy O Dy Ra Ra Ra O Ra Dy O O O", "tags": "111011001010100101001111001110011000111011100111001000000111101000000110222122221111121121111222212122212212221121122211112111211122212211212121111111111111111111", "positions_angstrom": [[9.11, 7.312, 11.568], [9.85, 4.378, 11.528], [9.547, 7.854, 10.09], [8.092, 8.083, 7.953], [0.176, 2.641, 9.262], [9.497, 8.352, 12.684], [3.524, 4.917, 7.978], [3.116, 3.634, 7.034], [5.726, 8.555, 12.96], [4.098, 6.416, 5.486], [1.221, 0.479, 12.388], [0.769, 2.7, 6.057], [2.039, 9.958, 13.448], [2.774, 8.664, 6.456], [2.64, 6.227, 7.619], [7.518, 1.725, 10.118], [5.498, 5.743, 6.119], [0.233, 3.909, 10.247], [1.29, 6.825, 5.531], [4.812, 10.078, 6.05], [4.663, 9.739, 10.708], [4.222, 5.254, 10.83], [10.182, 6.008, 11.509], [6.568, 2.432, 14.729], [6.309, 0.128, 6.245], [5.06, 5.32, 7.625], [7.321, 9.836, 11.211], [3.568, 6.704, 10.923], [3.457, 4.532, 9.557], [6.863, 2.955, 7.688], [2.055, 2.389, 7.013], [5.082, 1.678, 9.398], [4.038, 4.509, 12.288], [10.346, 6.828, 7.872], [1.585, 2.335, 8.572], [8.13, 5.674, 8.966], [8.282, 1.256, 12.927], [7.355, 0.932, 11.552], [6.589, 10.471, 14.871], [6.619, 6.899, 6.062], [1.342, 0.417, 10.722], [0.043, 1.299, 10.21], [5.861, 0.849, 12.321], [3.594, 10.123, 8.486], [2.75, 7.057, 6.225], [5.003, 5.531, 14.72], [5.814, 5.123, 10.444], [3.49, 0.045, 13.709], [6.418, 1.572, 5.485], [9.166, 7.465, 5.631], [2.797, 1.11, 10.515], [3.431, 10.082, 6.879], [10.021, 4.987, 6.12], [7.791, 7.989, 6.345], [2.642, 0.963, 6.515], [6.151, 4.342, 5.511], [6.517, 0.387, 7.83], [3.935, 4.536, 13.911], [1.878, 8.412, 13.002], [4.075, 0.449, 9.777], [7.575, 1.208, 14.49], [9.66, 3.036, 8.04], [7.38, 5.402, 10.447], [9.029, 7.041, 8.792], [10.364, 6.546, 6.261], [6.956, 3.012, 6.055], [6.589, 1.735, 8.715], [8.534, 3.008, 5.658], [9.867, 3.431, 6.466], [10.196, 3.555, 12.824], [5.784, 9.668, 11.862], [7.341, 9.453, 5.792], [5.954, 7.455, 24.508], [8.346, 9.204, 22.501], [3.146, 0.454, 24.456], [4.745, 1.21, 14.728], [5.625, 2.205, 22.698], [9.763, 0.451, 22.987], [5.953, 0.455, 24.509], [3.096, 9.206, 22.499], [3.511, 6.628, 15.857], [0.963, 3.048, 15.217], [3.968, 1.053, 16.47], [0.294, 4.061, 19.056], [3.405, 2.35, 20.288], [7.097, 9.204, 24.086], [1.925, 5.317, 19.812], [9.401, 0.854, 17.439], [4.512, 7.455, 22.982], [4.154, 6.059, 17.611], [8.888, 7.308, 17.274], [1.452, 8.509, 19.788], [1.639, 2.525, 19.381], [5.625, 5.704, 22.696], [3.096, 2.206, 22.5], [0.704, 0.452, 24.512], [3.096, 5.708, 22.5], [4.474, 8.297, 15.761], [8.394, 3.956, 24.461], [8.4, 5.976, 20.31], [1.849, 5.702, 24.087], [5.953, 3.956, 24.51], [0.374, 9.203, 22.699], [3.938, 3.02, 14.483], [7.099, 5.704, 24.087], [1.849, 2.202, 24.087], [0.906, 1.006, 17.223], [7.098, 2.204, 24.087], [0.704, 3.953, 24.515], [3.144, 3.955, 24.455], [6.543, 5.349, 19.583], [3.995, 7.062, 20.496], [8.346, 2.206, 22.502], [0.102, 8.039, 14.406], [6.997, 7.201, 16.933], [3.146, 7.455, 24.458], [9.761, 7.452, 22.987], [4.513, 3.956, 22.983], [9.664, 0.285, 20.773], [0.121, 6.202, 13.923], [2.585, 5.23, 14.542], [4.49, 5.294, 19.429], [0.374, 5.703, 22.7], [9.262, 5.592, 16.154], [1.503, 7.246, 15.943], [9.479, 5.743, 18.664], [0.373, 2.203, 22.702], [1.964, 6.892, 20.845], [4.455, 0.716, 20.558], [10.096, 7.207, 20.964], [0.705, 7.452, 24.512], [1.85, 9.201, 24.086], [9.762, 3.952, 22.988], [1.258, 4.532, 17.322], [8.395, 7.455, 24.461], [8.395, 0.453, 24.459], [9.408, 2.711, 18.244], [9.96, 9.042, 19.987], [4.513, 0.456, 22.984], [0.58, 5.015, 15.434], [5.624, 9.206, 22.696], [7.637, 0.468, 18.279], [8.346, 5.707, 22.502], [8.195, 7.894, 19.45], [1.374, 9.408, 10.263], [8.912, 1.236, 15.424], [2.367, 2.601, 16.989], [8.253, 4.237, 11.167], [7.616, 6.72, 11.42], [8.938, 8.334, 15.477], [6.519, 8.263, 14.949], [4.097, 3.355, 18.584], [0.038, 1.742, 13.879], [7.438, 2.251, 20.146], [5.894, 9.136, 19.199], [6.896, 4.397, 16.576], [9.9, 9.247, 17.956], [2.268, 9.467, 17.412], [1.634, 7.486, 11.022], [0.988, 10.063, 14.695], [4.449, 3.925, 20.959], [9.523, 4.206, 20.751]]}, "structure_after_r2SCAN": {"cell_angstrom": [10.5, 10.5, 30.0], "elements": "Si Si O O Si O Si O O O O O Si O O O Si O O O O Si O O Si O O O O O Si O O O O O O Si O O Si O O O Si O O O O O O Si O Si O O O Si O Si Si O Si Si Si Si Si O Si O Si O O O O Hf O Hf O O Hf O O Hf Hf Hf O Hf Hf O Hf O O O O O O O O Hf Hf O O O Hf Hf O Hf O O O O O Hf O O Hf Hf O O O Hf O O O O O Hf O O O Hf Hf O O O O Hf Hf Hf O O O O O O Dy O O O Dy O Dy Ra Ra Ra O Ra Dy O O O", "tags": "111011001010100101001111001110011000111011100111001000000111101000000110222122221111121121111222212122212212221121122211112111211122212211212121111111111111111111", "positions_angstrom": [[9.033, 7.225, 11.552], [9.733, 4.295, 11.645], [9.478, 7.85, 10.12], [8.092, 8.083, 7.953], [0.14, 2.52, 9.261], [9.268, 8.126, 12.85], [3.524, 4.917, 7.978], [3.116, 3.634, 7.034], [5.73, 8.691, 12.907], [4.098, 6.416, 5.486], [1.21, 0.643, 12.319], [0.769, 2.7, 6.057], [2.2, 10.226, 13.305], [2.774, 8.664, 6.456], [2.64, 6.227, 7.619], [7.618, 1.718, 9.993], [5.498, 5.743, 6.119], [0.132, 3.584, 10.481], [1.29, 6.825, 5.531], [4.812, 10.078, 6.05], [4.712, 9.778, 10.659], [4.324, 5.18, 10.799], [10.041, 5.9, 11.419], [6.797, 2.758, 14.304], [6.309, 0.128, 6.245], [5.06, 5.32, 7.625], [7.404, 9.831, 11.122], [3.715, 6.63, 10.978], [3.448, 4.512, 9.556], [6.863, 2.955, 7.688], [2.055, 2.389, 7.013], [5.087, 1.701, 9.398], [4.377, 4.427, 12.263], [10.346, 6.828, 7.872], [1.585, 2.335, 8.572], [8.13, 5.674, 8.966], [8.506, 1.351, 12.652], [7.492, 0.939, 11.413], [6.898, 10.799, 14.657], [6.619, 6.899, 6.062], [1.307, 0.306, 10.667], [0.0, 1.05, 9.981], [5.992, 0.928, 12.174], [3.594, 10.123, 8.486], [2.75, 7.057, 6.225], [5.552, 5.789, 14.483], [5.842, 5.02, 10.248], [3.528, 0.53, 13.619], [6.418, 1.572, 5.485], [9.166, 7.465, 5.631], [2.752, 1.051, 10.455], [3.431, 10.082, 6.879], [10.021, 4.987, 6.12], [7.791, 7.989, 6.345], [2.642, 0.963, 6.515], [6.151, 4.342, 5.511], [6.517, 0.387, 7.83], [4.448, 4.738, 13.851], [2.204, 8.695, 12.891], [4.073, 0.467, 9.757], [7.826, 1.548, 14.174], [9.66, 3.036, 8.04], [7.376, 5.336, 10.412], [9.029, 7.041, 8.792], [10.364, 6.546, 6.261], [6.956, 3.012, 6.055], [6.589, 1.735, 8.715], [8.534, 3.008, 5.658], [9.867, 3.431, 6.466], [10.043, 3.817, 13.134], [5.86, 9.749, 11.767], [7.341, 9.453, 5.792], [6.147, 7.853, 24.127], [8.539, 9.602, 22.12], [3.339, 0.852, 24.074], [5.041, 1.444, 14.572], [5.818, 2.603, 22.316], [9.956, 0.849, 22.605], [6.146, 0.853, 24.127], [3.29, 9.604, 22.117], [4.078, 7.12, 15.498], [1.704, 3.477, 14.655], [4.308, 1.25, 16.326], [0.492, 4.34, 18.604], [3.61, 2.727, 19.91], [7.291, 9.602, 23.704], [1.974, 5.633, 19.41], [9.627, 1.211, 17.117], [4.705, 7.853, 22.6], [4.419, 6.475, 17.283], [9.266, 7.844, 17.041], [1.665, 8.858, 19.515], [1.885, 2.821, 18.897], [5.818, 6.102, 22.315], [3.289, 2.604, 22.118], [0.897, 0.849, 24.13], [3.289, 6.106, 22.118], [5.106, 8.765, 15.662], [8.587, 4.354, 24.079], [8.671, 6.303, 19.892], [2.043, 6.1, 23.705], [6.146, 4.354, 24.129], [0.568, 9.601, 22.317], [4.342, 3.348, 14.7], [7.292, 6.102, 23.705], [2.042, 2.6, 23.705], [1.067, 1.618, 16.454], [7.292, 2.602, 23.705], [0.897, 4.351, 24.133], [3.338, 4.352, 24.073], [6.862, 5.614, 19.174], [4.208, 7.331, 20.061], [8.539, 2.604, 22.121], [0.376, 8.194, 14.29], [7.457, 7.474, 16.513], [3.339, 7.853, 24.076], [9.955, 7.85, 22.605], [4.706, 4.354, 22.601], [9.882, 0.734, 20.42], [1.004, 6.547, 13.261], [3.158, 5.61, 14.347], [4.857, 5.619, 19.03], [0.567, 6.1, 22.318], [10.056, 6.583, 15.514], [2.046, 7.6, 15.593], [9.612, 6.006, 18.132], [0.566, 2.601, 22.32], [2.199, 7.173, 20.452], [4.678, 1.133, 20.21], [10.274, 7.542, 20.59], [0.899, 7.85, 24.13], [2.044, 9.599, 23.704], [9.955, 4.35, 22.606], [1.382, 4.774, 16.854], [8.588, 7.853, 24.08], [8.588, 0.851, 24.078], [9.525, 3.054, 17.871], [10.201, 9.448, 19.755], [4.706, 0.854, 22.602], [1.194, 5.362, 14.889], [5.817, 9.603, 22.314], [7.837, 0.762, 17.795], [8.539, 6.105, 22.12], [8.488, 8.281, 19.024], [1.384, 9.243, 10.443], [9.077, 1.724, 15.192], [2.817, 3.037, 16.583], [8.163, 4.145, 11.194], [7.528, 6.649, 11.398], [9.313, 9.105, 15.392], [7.114, 8.604, 14.605], [4.38, 3.721, 18.222], [0.481, 1.976, 14.075], [7.498, 2.516, 19.778], [6.026, 9.395, 18.203], [7.69, 4.728, 16.078], [10.281, 9.788, 17.769], [2.41, 9.897, 17.113], [1.758, 7.305, 11.27], [1.14, 10.161, 14.557], [4.602, 4.336, 20.588], [9.757, 4.587, 20.346]]}, "notes_on_the_results": {"known_limit": "Where our DFT code holds a lanthanide's 4f shell in the core, it uses pslibrary's PAW files with an added f projector. That projector was set by agreement with VASP, so a repeat in VASP isn't wholly independent. "}, "run_times": ["melt and quench of 2 cells with the learned potential PET-MAD, 64 runs (162 atoms): 3,016 to 5,166 s each on 4 vCPUs (AMD EPYC, Intel Xeon).", "r²SCAN relaxation in our DFT code, 126 runs (162 atoms): 286 to 3,027 s each on 16 vCPUs (AMD EPYC, Intel Xeon).", "HSE06 single point in our DFT code, 4 runs (162 atoms): 567 to 840 s each on 16 vCPUs (AMD EPYC)."]}